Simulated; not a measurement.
{"formula": "TeO3", "space_group": "C2/m", "property": "Seebeck coefficient against doping and temperature", "of": {"carriers": "electrons"}, "method": {"name": "Boltzmann equation at a constant relaxation time, on HSE06's bands with spin–orbit coupling, as our own script fitted them to its levels and r²SCAN's", "program": "The DFT code and BoltzTraP2 26.3.1", "known_error": "In our only tests with gaps over 1 eV in r²SCAN, on three oxides and TiCoSb, whose gaps reach 2.2 eV, it fell short of all 14 measured coefficients, typically by a third."}, "notes": ["BoltzTraP2 interpolated the bands from 243 k-points that symmetry leaves distinct, and misses further points near the edges by about 2 meV.", "Each mass is that of one parabolic band with as many electrons and the same conductivity or Seebeck coefficient.", "The values without an axis are for grains of all orientations side by side. In so low a symmetry the axes are the conductivity's principal ones, which are found anew at each doping and temperature.", "While one sign of carrier conducts, the coefficient depends on how the relaxation time changes with energy, and not on its length. The second set of values has scattering in proportion to the density of states, which in doped crystals missed measurements by more, nearly always falling short, and sometimes had the wrong sign.", "The highest power factor is sought among the dopings of 10¹⁷ to 10²¹ per cm³ that give the coefficient the carriers' own sign, and leave the Fermi level within 0.5 eV of the gap.", "Doping only moves the Fermi level in the static crystal's bands, which is crude at 10²¹ per cm³. Phonon drag and polarons are left out, and whether the crystal can be so doped or so heated isn't calculated.", "The remaining notes are on the crystal's structure and ground state.", "The gap in r²SCAN+rVV10 is typically 20 to 30% too narrow, by our tests."], "caution": "Some of these results are doubtful; see the notes after them.", "structure": {"cell": {"a": 5.166, "b": 8.939, "c": 4.975, "beta": 109.62}, "sites": [["Te", "4g", 0, 0.1664, 0], ["O", "4i", 0.1961, 0, 0.2314], ["O", "8j", 0.2375, 0.1885, 0.7707]], "relaxed_in": "r²SCAN+rVV10", "starting_structure": "a calculated one from the Alexandria database"}, "values": {"net_doping_per_cm3": [1e+18, 1e+19, 1e+20, 1e+21], "seebeck_coefficient_microvolt_per_K": {"300 K": [-394, -204, -64, null], "600 K": [-485, -290, -119, null], "900 K": [-540, -343, -161, null]}, "seebeck_coefficient_with_scattering_by_density_of_states_microvolt_per_K": {"300 K": [-343, -160, -39, null], "600 K": [-434, -240, -79, null], "900 K": [-485, -290, -112, null]}, "seebeck_coefficient_by_axis_microvolt_per_K": {"best conducting": {"300 K": [-395, -205, -65, null], "600 K": [-486, -291, -120, null], "900 K": [-541, -345, -163, null]}, "second": {"300 K": [-394, -205, -65, null], "600 K": [-486, -291, -120, null], "900 K": [-541, -344, -162, null]}, "third": {"300 K": [-392, -203, -63, null], "600 K": [-482, -287, -115, null], "900 K": [-535, -338, -155, null]}}, "conductivity_over_relaxation_time_1e18_per_ohm_m_s": {"300 K": [0.061, 0.61, 5.7, null], "600 K": [0.059, 0.58, 5.5, null], "900 K": [0.056, 0.56, 5.3, null]}, "conductivity_over_relaxation_time_by_axis_1e18_per_ohm_m_s": {"best conducting": {"300 K": [0.07, 0.7, 6.6, null], "600 K": [0.068, 0.68, 6.5, null], "900 K": [0.065, 0.65, 6.3, null]}, "second": {"300 K": [0.07, 0.7, 6.6, null], "600 K": [0.068, 0.67, 6.4, null], "900 K": [0.065, 0.65, 6.2, null]}, "third": {"300 K": [0.043, 0.42, 3.8, null], "600 K": [0.04, 0.4, 3.7, null], "900 K": [0.038, 0.37, 3.5, null]}}, "fermi_level_above_the_conduction_band_bottom_eV": {"300 K": [-0.05, 0.02, 0.16, null], "600 K": [-0.16, -0.04, 0.15, null], "900 K": [-0.29, -0.11, 0.12, null]}, "conductivity_mass_in_electron_masses": {"300 K": [0.46, 0.47, 0.5, null], "600 K": [0.48, 0.48, 0.51, null], "900 K": [0.5, 0.51, 0.53, null]}, "seebeck_mass_in_electron_masses": {"300 K": [0.46, 0.46, 0.47, null], "600 K": [0.47, 0.47, 0.48, null], "900 K": [0.48, 0.48, 0.49, null]}, "highest_power_factor_over_relaxation_time_1e10_W_per_m_K2_s": {"300 K": 2.9, "600 K": 7.9, "900 K": 14}, "doping_at_that_power_factor_per_cm3": {"300 K": 3e+19, "600 K": 8e+19, "900 K": 1e+20}, "seebeck_coefficient_at_that_power_factor_microvolt_per_K": {"300 K": -130, "600 K": -136, "900 K": -138}, "gap_of_these_bands_eV": 3.93}, "ground_state": {"method": "r²SCAN+rVV10", "program": "dft", "energy_above_hull_meV_per_atom": 72, "magnetic_order": "none"}, "notes_on_the_results": {"notes": ["The bands are r²SCAN's, corrected by a fit to HSE06's own levels at 80 k-points. Near the edges the fit misses a point that is left out of it by about 8 meV, on average.", "The bands have a gap of 3.93 eV, against a gap of 2.86 eV in r²SCAN with spin–orbit coupling.", "Within 0.3 eV of their bottom, the conduction bands have minima at Γ (one valley). Near the valence band's top the fit misses one of HSE06's own levels by 34 meV.", "A null Seebeck coefficient at one doping is where the Fermi level would lie over 0.5 eV beyond the gap, which wasn't calculated.", "The remaining notes are on the crystal's structure and ground state.", "The crystal lies 72 meV per atom above another structure of this formula, a measured one (COD 7035629) in space group R-3c, whose strongest bonds, judged by their lengths, form a three-dimensional network."]}, "run_times": {"this_property": ["r²SCAN single point, 2 runs (8 atoms): 7 s (100 k-points) and 12 s (392 k-points) on 4 vCPUs (AMD EPYC).", "r²SCAN single point with band energies, 3 runs (8 atoms, 100 k-points): from 5 s (bands at 15 k-points) to 10 s (bands at 187 k-points) on 4 vCPUs (AMD EPYC), summing to 20 s.", "r²SCAN+SOC single point with band energies, 5 runs (8 atoms, 100 k-points): from 6 s (bands at 22 k-points) to 13 s (bands at 116 k-points) on 16 vCPUs (AMD EPYC), summing to 49 s.", "Gaussian-process model of a hybrid's correction to the bands, 4 runs: 2 to 3 s each on 4 vCPUs (AMD EPYC), summing to 10 s.", "HSE06+SOC single point with band energies, 3 runs (8 atoms, 60 k-points, light settings): from 41 s to 43 s (both of those: bands at 18 k-points) on 16 vCPUs (AMD EPYC), summing to 2.1 min.", "BoltzTraP2, band interpolation and Boltzmann transport (8 atoms, 9 bands, 243 irreducible k-points): 12 s on 4 vCPUs (AMD EPYC).", "BoltzTraP2, band interpolation and search for valleys (8 atoms, 9 bands, 243 irreducible k-points): 7 s on 4 vCPUs (AMD EPYC).", "Together these used 51 vCPU-minutes."]}}